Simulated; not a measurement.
{"material": "amorphous SiO₂/largely crystalline HfO₂ with an oxide layer of 75% B and 25% Hg", "family": "dipole layers between amorphous silica and largely crystalline hafnia", "design": {"dopant": "Hg", "codopant": "B", "share": 75}, "added_cations_1e14_per_cm2": {"B": 5.44, "Hg": 1.81}, "method": "Learned potentials made this structure. NEP89 quenched the two films, and PET-MAD relaxed them, and then, with every mass set to 25 u, melted the middle of the stack at 5000 K, held it at 3200 K for 4.5 ps, cooled it to 1400 K in 9 ps and then to 100 K, and relaxed it. r²SCAN at 500 eV (PAW, Γ point, dipole correction) then relaxed it for up to 12 steps, towards 0.12 eV/Å. Atoms tagged 0 stayed where the potentials put them, and those tagged 2 moved as one body. The undoped stacks' and crystalline oxides' values were calculated beforehand in the DFT code, with the same PAW files. A threshold shift is the vacuum step of a blank, which is the same stack with a layer of HfO₂, less this stack's.", "check_against_measurements": "This method missed its check: for six elements, differences between mean shifts were 0.32 V off, where 0.25 was allowed and predicting no change gives 0.44. That supports a large change's direction, and not its size. The other quantities are unchecked. No measured shift was compared for B. No measured shift was compared for Hg.", "limits": "There is no silicon channel, gate metal or fixed charge, and the layer was put at the interface by hand. The potentials have no explicit long-range electrostatics. PET-MAD's energies favour large dipoles more than r²SCAN's do, so it probably exaggerates differences between layers. The slab's free faces can set its gap. The melt's height is fixed by an assumed volume for each oxide, which the added thickness mostly repeats.", "note": "This is one small glass. Its step scatters from glass to glass by 0.6 to 1.2 V, depending on the layer, so only the mean of many is a prediction. A state's shares are as the DFT code divides it among the atoms, and another division would give other shares.", "zero_of_the_shifts": "The blank only adds HfO₂ to HfO₂, which should shift nothing, yet its vacuum step lies 0.26 ± 0.05 V from that of the stack with no layer, for an unknown cause. So the zero of these shifts is unsure by about that much, and those from the blank were mostly more negative than the measured ones.", "threshold_shift_of_all_cells_V": {"mean": -0.563, "standard_error": 0.1, "cells": 96, "mean_from_the_stack_with_no_layer": -0.303}, "r2SCAN": {"vacuum_step_hafnia_less_silica_eV": -1.602, "slab_gap_eV": 3.647, "highest_filled_state_shares": {"Si": 0.0, "O": 0.9, "Hf": 0.03, "B": 0.01, "Hg": 0.05}, "lowest_empty_state_shares": {"Si": 0.01, "O": 0.48, "Hf": 0.05, "B": 0.07, "Hg": 0.39}, "threshold_shift_V": -0.264, "largest_force_left_eV_per_angstrom": 0.112, "dopants": {"B": {"effective_coordination_number": 2.99, "oxygen_bond_angstrom": 1.375, "share_of_its_oxygens_on_Si": 0.28, "share_of_its_oxygens_on_Hf": 0.67}, "Hg": {"effective_coordination_number": 3.03, "oxygen_bond_angstrom": 2.122, "share_of_its_oxygens_on_Si": 0.57, "share_of_its_oxygens_on_Hf": 0.43}}, "Si_O_Si_bridges": 42, "oxygens_on_one_Si": 12, "O_O_bonds": 0}, "structure_from_the_learned_potentials": {"cell_angstrom": [10.5, 10.5, 29.0], "elements": "Si O O O O Si O Si O O O O O O O O Si O O O O Si Si O Si Si Si Si O O O O O O O O O Si O O O Si Si O O O Si O Si Si Si Si O O Si O O O O O O O Si Si O O Si Si O Si O O O O O O O Hf O O O O O O Hf Hf Hf Hf Hf Hf Hf O O Hf Hf Hf Hf Hf Hf Hf Hf Hf Hf O O O O O Hf O O O Hf O O Hf O O O O O O O O O O O O O Hf O O Hf O O O O O Hf O O O O O O O B Hg B B Hg O O O B O O O O O O B B", "tags": "0000011001100101111111111000100010000001101111100111010010010100111111102211121211121211122221211111122122122111212211122212221222112222111221121111111111111111111", "positions_angstrom": [[9.438, 1.567, 7.49], [3.667, 6.087, 7.649], [10.252, 8.343, 5.869], [7.912, 2.169, 7.642], [0.241, 3.894, 8.771], [5.073, 8.094, 13.1], [6.785, 0.496, 14.681], [0.986, 3.529, 7.397], [6.335, 0.138, 7.404], [7.017, 5.466, 11.601], [5.745, 0.636, 12.002], [3.45, 8.221, 9.172], [4.907, 9.695, 5.512], [1.626, 2.154, 10.669], [9.073, 8.654, 8.368], [3.054, 5.904, 16.336], [0.138, 8.236, 12.481], [6.725, 2.959, 11.162], [0.839, 5.666, 10.755], [5.269, 3.49, 14.169], [6.476, 8.918, 13.222], [6.336, 6.692, 10.745], [9.366, 3.167, 14.185], [9.95, 8.136, 10.99], [10.198, 4.982, 9.844], [6.342, 1.71, 7.759], [2.511, 9.424, 8.582], [1.383, 8.343, 6.072], [10.1, 9.522, 13.36], [2.467, 2.821, 7.52], [5.47, 8.047, 7.452], [5.261, 2.635, 6.943], [8.942, 2.665, 15.668], [9.355, 0.16, 6.709], [1.267, 4.969, 6.723], [10.402, 2.577, 6.634], [9.43, 6.233, 9.109], [3.481, 10.419, 5.924], [10.253, 1.352, 8.883], [1.754, 10.262, 9.689], [5.462, 6.322, 9.436], [2.72, 5.62, 6.402], [6.849, 10.046, 16.031], [9.132, 4.126, 10.779], [5.841, 1.586, 9.31], [5.209, 7.301, 11.709], [2.724, 1.902, 11.885], [7.583, 8.795, 6.124], [6.082, 9.27, 6.589], [5.623, 1.828, 10.887], [6.747, 0.01, 13.117], [9.038, 7.707, 9.696], [2.229, 6.995, 5.639], [10.29, 0.445, 11.252], [9.071, 9.065, 6.78], [2.196, 9.582, 5.354], [10.184, 4.609, 14.141], [1.453, 8.596, 7.678], [3.56, 4.339, 5.736], [5.476, 9.207, 16.043], [3.37, 10.364, 7.564], [1.732, 8.548, 12.327], [4.518, 7.212, 8.461], [3.714, 2.834, 6.423], [10.115, 1.874, 13.504], [8.096, 3.593, 13.206], [9.72, 0.478, 12.737], [7.784, 4.022, 11.651], [2.466, 0.369, 12.373], [0.726, 0.954, 10.081], [4.102, 2.274, 11.12], [3.457, 1.497, 5.493], [0.264, 9.97, 21.62], [3.768, 2.196, 21.828], [2.382, 3.591, 16.524], [2.063, 8.908, 20.058], [9.059, 0.56, 18.854], [7.267, 0.724, 23.209], [5.446, 3.66, 19.899], [7.263, 9.97, 21.622], [3.57, 1.806, 18.609], [10.398, 6.858, 13.345], [2.066, 3.647, 19.988], [5.515, 7.131, 23.64], [7.37, 4.793, 19.517], [3.766, 0.722, 23.207], [8.768, 2.119, 17.591], [7.254, 9.805, 19.357], [1.381, 7.126, 17.17], [2.015, 8.561, 22.104], [9.016, 3.314, 22.124], [9.014, 4.688, 23.593], [2.017, 1.874, 23.644], [8.286, 7.068, 16.762], [5.516, 8.561, 22.104], [0.188, 9.74, 19.478], [1.894, 1.946, 17.573], [5.465, 2.234, 18.314], [4.672, 7.434, 16.323], [3.936, 5.31, 19.516], [3.469, 10.4, 19.585], [7.265, 5.98, 23.219], [3.765, 5.981, 23.218], [5.403, 8.684, 20.01], [9.015, 7.13, 23.639], [5.514, 9.935, 23.571], [8.602, 5.908, 18.49], [2.013, 4.688, 23.593], [5.517, 3.313, 22.125], [8.099, 9.012, 16.185], [1.707, 5.925, 18.826], [2.625, 8.466, 16.091], [0.265, 5.98, 23.217], [5.849, 6.218, 19.786], [3.764, 4.721, 21.639], [0.266, 0.724, 23.207], [1.512, 0.749, 19.216], [4.83, 7.028, 14.283], [8.482, 6.264, 14.708], [0.264, 4.722, 21.638], [5.515, 4.689, 23.593], [7.266, 4.722, 21.638], [4.367, 7.135, 18.39], [0.266, 2.199, 21.829], [9.018, 9.933, 23.572], [2.014, 7.13, 23.638], [2.48, 2.941, 13.094], [3.766, 7.444, 21.822], [0.264, 7.444, 21.821], [9.016, 8.56, 22.104], [9.032, 3.672, 20.032], [0.096, 2.957, 18.009], [2.017, 3.313, 22.124], [9.016, 1.873, 23.646], [7.265, 7.444, 21.821], [7.268, 2.198, 21.83], [10.263, 6.508, 16.408], [7.255, 3.305, 18.045], [0.402, 4.468, 19.466], [5.518, 1.873, 23.646], [2.017, 9.935, 23.572], [5.648, 0.688, 19.55], [8.918, 8.785, 20.032], [3.761, 9.969, 21.619], [4.988, 2.136, 16.27], [4.202, 4.379, 17.783], [5.122, 2.792, 15.202], [6.502, 5.295, 14.36], [9.695, 5.942, 14.126], [2.708, 9.715, 16.71], [1.674, 4.521, 12.153], [3.885, 9.166, 13.05], [3.573, 9.709, 17.776], [7.514, 7.692, 10.278], [5.627, 7.539, 19.113], [0.423, 8.672, 17.88], [8.142, 0.474, 12.512], [6.782, 8.064, 18.333], [6.405, 6.353, 16.41], [2.023, 0.358, 16.38], [7.017, 0.625, 17.324], [2.668, 9.526, 12.573], [3.191, 4.622, 16.815]]}, "structure_after_r2SCAN": {"cell_angstrom": [10.5, 10.5, 29.0], "elements": "Si O O O O Si O Si O O O O O O O O Si O O O O Si Si O Si Si Si Si O O O O O O O O O Si O O O Si Si O O O Si O Si Si Si Si O O Si O O O O O O O Si Si O O Si Si O Si O O O O O O O Hf O O O O O O Hf Hf Hf Hf Hf Hf Hf O O Hf Hf Hf Hf Hf Hf Hf Hf Hf Hf O O O O O Hf O O O Hf O O Hf O O O O O O O O O O O O O Hf O O Hf O O O O O Hf O O O O O O O B Hg B B Hg O O O B O O O O O O B B", "tags": "0000011001100101111111111000100010000001101111100111010010010100111111102211121211121211122221211111122122122111212211122212221222112222111221121111111111111111111", "positions_angstrom": [[9.438, 1.567, 7.49], [3.667, 6.087, 7.649], [10.252, 8.343, 5.869], [7.912, 2.169, 7.642], [0.241, 3.894, 8.771], [5.127, 8.37, 12.968], [6.878, 0.952, 14.486], [0.986, 3.529, 7.397], [6.335, 0.138, 7.404], [7.103, 5.655, 11.614], [5.667, 0.979, 11.996], [3.45, 8.221, 9.172], [4.907, 9.695, 5.512], [1.576, 2.275, 10.629], [9.073, 8.654, 8.368], [2.974, 6.581, 16.067], [0.08, 8.414, 12.451], [6.608, 3.256, 10.998], [0.835, 5.731, 10.716], [5.076, 4.117, 13.91], [6.488, 9.251, 13.097], [6.363, 6.797, 10.708], [9.274, 3.335, 14.133], [9.948, 8.219, 10.952], [10.206, 4.993, 9.836], [6.342, 1.71, 7.759], [2.511, 9.424, 8.582], [1.383, 8.343, 6.072], [9.933, 9.649, 13.338], [2.467, 2.821, 7.52], [5.47, 8.047, 7.452], [5.261, 2.635, 6.943], [8.913, 2.995, 15.668], [9.355, 0.16, 6.709], [1.267, 4.969, 6.723], [10.402, 2.577, 6.634], [9.43, 6.233, 9.109], [3.481, 10.419, 5.924], [10.253, 1.352, 8.883], [1.796, 10.321, 9.679], [5.463, 6.333, 9.447], [2.72, 5.62, 6.402], [6.821, 10.571, 15.873], [9.137, 4.163, 10.787], [5.826, 1.62, 9.297], [5.277, 7.499, 11.638], [2.695, 2.072, 11.826], [7.583, 8.795, 6.124], [6.082, 9.27, 6.589], [5.547, 2.073, 10.805], [6.76, 0.338, 12.983], [9.054, 7.722, 9.68], [2.229, 6.995, 5.639], [10.392, 0.492, 11.288], [9.071, 9.065, 6.78], [2.196, 9.582, 5.354], [10.072, 4.79, 14.042], [1.453, 8.596, 7.678], [3.56, 4.339, 5.736], [5.439, 9.742, 15.755], [3.37, 10.364, 7.564], [1.662, 8.767, 12.353], [4.518, 7.212, 8.461], [3.714, 2.834, 6.423], [10.023, 2.007, 13.511], [7.992, 3.667, 13.152], [9.667, 0.626, 12.69], [7.753, 4.161, 11.608], [2.454, 0.564, 12.353], [0.756, 1.006, 10.069], [4.018, 2.506, 10.989], [3.457, 1.497, 5.493], [0.082, 10.737, 21.3], [3.586, 2.964, 21.508], [2.37, 4.246, 16.102], [1.887, 9.669, 19.739], [8.907, 1.33, 18.701], [7.085, 1.491, 22.888], [5.264, 4.378, 19.626], [7.081, 10.737, 21.301], [3.356, 2.565, 18.264], [10.395, 7.018, 13.287], [1.915, 4.489, 19.7], [5.333, 7.898, 23.319], [7.155, 5.554, 19.198], [3.584, 1.49, 22.887], [8.735, 2.982, 17.669], [7.039, 10.516, 19.058], [1.369, 7.871, 16.896], [1.833, 9.328, 21.784], [8.834, 4.082, 21.804], [8.832, 5.456, 23.273], [1.834, 2.641, 23.324], [8.329, 7.635, 16.585], [5.333, 9.328, 21.784], [0.019, 10.445, 19.147], [1.756, 2.632, 17.121], [5.271, 2.97, 18.027], [4.718, 7.973, 16.144], [3.693, 5.993, 19.23], [3.286, 11.168, 19.252], [7.082, 6.748, 22.898], [3.582, 6.748, 22.898], [5.208, 9.422, 19.71], [8.832, 7.897, 23.319], [5.332, 10.702, 23.251], [8.68, 6.563, 18.382], [1.831, 5.456, 23.273], [5.334, 4.08, 21.805], [8.073, 9.533, 16.02], [1.648, 6.703, 18.572], [2.638, 9.144, 15.797], [0.083, 6.747, 22.897], [5.651, 6.931, 19.559], [3.581, 5.488, 21.319], [0.084, 1.491, 22.887], [1.305, 1.458, 18.758], [4.93, 7.367, 14.204], [8.47, 6.536, 14.66], [0.082, 5.489, 21.317], [5.333, 5.456, 23.272], [7.084, 5.49, 21.318], [4.186, 7.822, 18.148], [0.083, 2.966, 21.508], [8.836, 10.7, 23.252], [1.832, 7.897, 23.317], [2.485, 3.074, 13.078], [3.583, 8.212, 21.502], [0.082, 8.211, 21.5], [8.833, 9.327, 21.784], [8.836, 4.276, 19.628], [0.075, 3.819, 17.723], [1.835, 4.08, 21.804], [8.834, 2.64, 23.326], [7.083, 8.211, 21.501], [7.085, 2.966, 21.51], [10.292, 7.058, 16.218], [7.035, 4.062, 17.744], [0.222, 5.309, 19.146], [5.336, 2.64, 23.326], [1.834, 10.703, 23.252], [5.423, 1.456, 19.293], [8.74, 9.513, 19.706], [3.578, 10.736, 21.299], [4.886, 2.682, 15.965], [4.101, 5.044, 17.489], [4.928, 3.352, 14.901], [6.561, 5.584, 14.389], [9.664, 6.138, 14.054], [2.718, 10.411, 16.364], [1.702, 4.661, 12.135], [3.884, 9.349, 12.846], [3.524, 10.454, 17.478], [7.519, 7.784, 10.203], [5.445, 8.237, 18.875], [0.258, 9.346, 17.562], [8.129, 0.705, 12.254], [6.611, 8.713, 18.108], [6.452, 6.857, 16.385], [2.023, 1.03, 15.978], [6.855, 1.11, 17.169], [2.635, 9.72, 12.512], [3.125, 5.286, 16.488]]}, "run_times": ["melt and quench of 2 cells with the learned potential PET-MAD, 64 runs (163 atoms): 2,008 to 6,392 s each on 4 vCPUs (AMD EPYC, Intel Xeon).", "r²SCAN relaxation, 120 runs (163 atoms): 135 to 1,587 s each on 16 vCPUs (AMD EPYC, Intel Xeon).", "HSE06 single point, 3 runs (163 atoms): 745 to 1,022 s each on 16 vCPUs (Intel Xeon)."]}